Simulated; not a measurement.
{"material": "amorphous Fe₆₇.₅P₁₅C₁₀V₇.₅", "nominal_atomic_percent": {"C": 10.0, "Fe": 67.5, "P": 15.0, "V": 7.5}, "how_its_cells_were_made": "The learned potential PET-OMat-S 1.0 cooled 4 melts of about 100 atoms (starting temperature 2200 to 2600 K) at 59 to 70 K/ps, with its pressure corrected to DFT's, to 45% of their starting temperature, and then to 300 K in a few ps. VASP, in r²SCAN at one k-point, with collinear spin from a ferromagnetic start, then relaxed each glass's atoms and volume at 0 K. So fast a quench leaves more disorder than a real glass has, and the composition may really crystallise or unmix.", "cell": "Number 4 of 4. One cell's values scatter about the glass's.", "atoms_in_the_cell": {"C": 10, "Fe": 69, "P": 16, "V": 8}, "structure": {"method": "A learned potential's quench, relaxed in r²SCAN by VASP.", "cubic_cell_side_angstrom": 10.587, "positions_angstrom": {"C": [[8.76, 7.85, 4.38], [5.56, 1.61, 0.23], [3.65, 8.65, 2.73], [8.99, 6.61, 1.34], [6.52, 0.08, 3.43], [0.22, 0.9, 9.69], [7.23, 7.36, 7.08], [9.73, 8.98, 7.55], [7.14, 3.4, 7.74], [8.81, 1.32, 5.17]], "Fe": [[4.01, 1.29, 7.41], [7.12, 6.69, 5.05], [7.84, 0.05, 1.97], [3.38, 10.57, 2.45], [3.68, 9.07, 0.5], [10.55, 4.01, 6.47], [7.9, 8.55, 0.27], [9.15, 10.34, 4.08], [4.66, 5.57, 4.45], [2.03, 2.78, 6.94], [2.52, 6.83, 3.58], [2.15, 6.33, 0.4], [1.01, 3.98, 9.13], [6.3, 10.38, 10.47], [3.11, 9.71, 8.59], [9.92, 6.55, 6.01], [8.86, 8.24, 2.47], [4.2, 4.0, 6.58], [7.45, 2.12, 0.35], [0.26, 1.83, 5.3], [8.5, 8.53, 6.16], [0.32, 9.83, 8.74], [6.72, 6.78, 2.36], [7.1, 1.75, 4.31], [1.07, 0.42, 3.02], [1.7, 0.21, 6.86], [9.73, 1.65, 2.05], [7.78, 6.21, 10.24], [9.04, 7.47, 8.55], [10.26, 5.69, 10.37], [8.04, 9.63, 8.47], [2.92, 2.31, 2.25], [6.27, 7.37, 8.81], [2.56, 4.01, 4.68], [7.08, 8.99, 4.17], [8.94, 6.07, 3.42], [5.89, 4.63, 8.56], [1.7, 8.56, 1.92], [9.4, 3.2, 3.88], [7.01, 4.52, 3.56], [4.88, 5.76, 10.51], [1.91, 5.31, 7.3], [4.21, 6.97, 1.93], [10.08, 2.5, 10.41], [7.3, 0.25, 6.19], [3.31, 7.47, 6.62], [0.65, 3.95, 1.42], [8.69, 3.82, 9.09], [0.12, 8.02, 4.08], [4.78, 3.41, 0.57], [9.66, 0.11, 6.63], [7.96, 1.5, 8.56], [2.86, 4.78, 2.28], [3.52, 3.58, 8.88], [1.29, 10.57, 0.5], [6.44, 4.03, 5.86], [0.47, 5.09, 4.16], [4.79, 7.98, 4.44], [0.39, 6.37, 2.07], [9.13, 0.12, 10.4], [2.5, 9.19, 4.38], [5.05, 10.56, 4.64], [10.25, 8.09, 0.17], [4.79, 3.22, 3.62], [5.43, 6.31, 6.67], [0.96, 7.6, 7.94], [5.74, 2.27, 8.93], [10.46, 1.92, 7.96], [1.98, 1.44, 9.06]], "P": [[0.61, 10.1, 5.0], [10.08, 9.89, 1.81], [3.66, 9.67, 6.22], [5.71, 7.9, 0.34], [1.46, 6.87, 5.54], [5.2, 2.1, 5.52], [10.18, 5.54, 8.14], [6.81, 4.25, 10.57], [7.65, 2.69, 2.43], [5.91, 0.06, 8.22], [5.2, 4.95, 2.19], [1.03, 2.76, 3.36], [1.8, 8.46, 9.98], [2.4, 3.1, 0.21], [8.61, 4.78, 5.24], [3.91, 5.9, 8.33]], "V": [[8.8, 4.5, 1.38], [3.7, 0.96, 0.04], [8.52, 2.71, 6.49], [7.89, 5.45, 7.37], [5.61, 9.23, 2.26], [2.92, 1.37, 4.71], [5.87, 8.84, 6.63], [5.49, 1.32, 2.18]]}}, "density": {"method": "The volume that VASP's r²SCAN gave after the learned potential's quench.", "known_error": "Against 31 measured amorphous metals it was 3% high on average, and its root-mean-square error in a change was 9%.", "g_per_cm3": 6.82}}